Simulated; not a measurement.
{"material": "amorphous SiO₂/largely crystalline HfO₂ with an oxide layer of 50% Ce and 50% Ga", "family": "dipole layers between amorphous silica and largely crystalline hafnia", "design": {"dopant": "Ce", "codopant": "Ga", "share": 50}, "added_cations_1e14_per_cm2": {"Ce": 3.63, "Ga": 3.63}, "method": "Learned potentials made this structure. NEP89 quenched the two films, and PET-MAD relaxed them, and then, with every mass set to 25 u, melted the middle of the stack at 5000 K, held it at 3200 K for 4.5 ps, cooled it to 1400 K in 9 ps and then to 100 K, and relaxed it. r²SCAN at 500 eV (PAW, Γ point, dipole correction) then relaxed it for up to 12 steps, towards 0.12 eV/Å. Atoms tagged 0 stayed where the potentials put them, and those tagged 2 moved as one body. The undoped stacks' and crystalline oxides' values were calculated beforehand in the DFT code, with the same PAW files. A threshold shift is the vacuum step of a blank, which is the same stack with a layer of HfO₂, less this stack's.", "check_against_measurements": "This method missed its check: for six elements, differences between mean shifts were 0.32 V off, where 0.25 was allowed and predicting no change gives 0.44. That supports a large change's direction, and not its size. The other quantities are unchecked. No measured shift was compared for Ce. No measured shift was compared for Ga.", "limits": "There is no silicon channel, gate metal or fixed charge, and the layer was put at the interface by hand. The potentials have no explicit long-range electrostatics. PET-MAD's energies favour large dipoles more than r²SCAN's do, so it probably exaggerates differences between layers. The slab's free faces can set its gap. The melt's height is fixed by an assumed volume for each oxide, which the added thickness mostly repeats.", "note": "This is one small glass. Its step scatters from glass to glass by 0.6 to 1.2 V, depending on the layer, so only the mean of many is a prediction. A state's shares are as the DFT code divides it among the atoms, and another division would give other shares.", "zero_of_the_shifts": "The blank only adds HfO₂ to HfO₂, which should shift nothing, yet its vacuum step lies 0.26 ± 0.05 V from that of the stack with no layer, for an unknown cause. So the zero of these shifts is unsure by about that much, and those from the blank were mostly more negative than the measured ones. This layer's mean shift is negative from the blank and positive from the stack with no layer, so the calculation doesn't show which way it moves a threshold.", "threshold_shift_of_all_cells_V": {"mean": -0.253, "standard_error": 0.059, "cells": 126, "mean_from_the_stack_with_no_layer": 0.024}, "r2SCAN": {"vacuum_step_hafnia_less_silica_eV": -1.402, "slab_gap_eV": 1.801, "highest_filled_state_shares": {"O": 0.95, "Si": 0.0, "Hf": 0.04, "Ce": 0.0, "Ga": 0.0}, "lowest_empty_state_shares": {"O": 0.04, "Si": 0.0, "Hf": 0.0, "Ce": 0.95, "Ga": 0.0}, "threshold_shift_V": 0.036, "largest_force_left_eV_per_angstrom": 0.093, "dopants": {"Ce": {"effective_coordination_number": 4.74, "oxygen_bond_angstrom": 2.223, "share_of_its_oxygens_on_Si": 0.25, "share_of_its_oxygens_on_Hf": 0.44}, "Ga": {"effective_coordination_number": 4.05, "oxygen_bond_angstrom": 1.858, "share_of_its_oxygens_on_Si": 0.31, "share_of_its_oxygens_on_Hf": 0.38}}, "Si_O_Si_bridges": 44, "oxygens_on_one_Si": 8, "O_O_bonds": 0}, "structure_from_the_learned_potentials": {"cell_angstrom": [10.5, 10.5, 29.0], "elements": "O O O O O Si Si O Si Si Si Si O O O O O O Si O O O Si O Si Si O Si Si O O O O O O Si O O O O Si O O O O Si Si Si O O O Si Si Si O O O O O O O Si O O O Si O O Si Si O O Hf O O O Hf Hf O O O O Hf O O Hf O O Hf O Hf O O O Hf O O O O O Hf Hf O O O O O O O Hf O O O O O O O Hf Hf Hf Hf O O O O O Hf O O Hf Hf O O Hf Hf O O Hf Hf O Hf Hf O O Ce Ga O Ce O O Ce O O O Ce O Ga O O O O O Ga Ga O O", "tags": "0001110111010010110000111011001110100011000101001010110000100111100011111221121121211121112222111222211222222112111211222111222222121121121112211111111111111111111111", "positions_angstrom": [[0.65, 7.372, 8.605], [7.923, 1.244, 8.834], [8.606, 9.774, 5.821], [2.686, 3.267, 10.112], [3.384, 9.299, 9.801], [7.307, 7.242, 9.925], [7.054, 9.508, 6.263], [4.805, 4.91, 10.218], [8.17, 2.832, 9.206], [6.212, 4.605, 10.95], [3.577, 5.791, 7.196], [5.928, 9.4, 13.16], [9.646, 9.429, 8.128], [1.666, 3.479, 5.269], [8.82, 7.921, 10.129], [0.365, 2.667, 7.367], [9.557, 4.62, 12.101], [3.695, 5.019, 13.615], [6.63, 6.561, 6.999], [2.725, 1.775, 6.89], [2.504, 6.864, 6.596], [7.392, 6.573, 8.443], [2.36, 2.35, 11.431], [2.36, 0.744, 11.202], [4.542, 3.651, 13.318], [6.426, 0.661, 8.571], [5.548, 0.325, 9.876], [9.816, 3.048, 11.719], [10.016, 9.482, 6.56], [9.395, 3.806, 5.496], [9.5, 2.891, 10.125], [5.982, 8.208, 9.986], [5.206, 8.508, 14.364], [0.58, 0.2, 6.377], [5.17, 9.107, 18.143], [1.262, 1.297, 7.38], [8.175, 3.65, 7.809], [7.003, 2.709, 5.57], [6.966, 3.436, 10.119], [5.868, 4.064, 12.439], [0.353, 3.848, 6.22], [1.536, 0.612, 8.809], [5.041, 6.431, 7.287], [3.527, 2.676, 12.489], [3.737, 4.37, 6.45], [2.471, 5.86, 12.943], [5.783, 1.675, 5.879], [3.136, 2.977, 5.885], [8.939, 2.11, 12.707], [4.432, 2.27, 5.152], [0.89, 2.737, 11.965], [7.929, 3.869, 6.222], [3.199, 4.819, 10.079], [2.009, 10.179, 10.04], [6.676, 9.743, 7.836], [6.801, 7.912, 6.094], [5.627, 1.62, 7.513], [6.175, 0.134, 5.437], [2.492, 5.613, 11.318], [0.434, 5.36, 6.837], [0.163, 8.031, 6.144], [10.165, 8.462, 9.332], [0.693, 9.238, 10.355], [7.08, 5.991, 10.948], [2.594, 7.428, 13.268], [0.928, 6.899, 7.05], [2.892, 5.455, 8.627], [7.207, 5.324, 6.112], [4.925, 9.397, 10.378], [9.964, 5.248, 13.538], [1.07, 5.355, 13.592], [9.271, 6.699, 13.872], [10.373, 2.692, 18.555], [1.635, 0.242, 21.835], [10.379, 8.347, 23.845], [6.938, 6.63, 20.181], [6.872, 7.959, 18.604], [3.382, 1.659, 22.319], [2.924, 10.095, 14.955], [1.411, 1.27, 18.247], [6.884, 0.289, 23.79], [10.251, 8.866, 16.527], [10.38, 6.907, 22.322], [7.284, 0.426, 16.166], [7.227, 3.094, 16.285], [8.711, 5.315, 19.714], [5.131, 8.022, 22.032], [3.41, 9.34, 19.939], [1.685, 10.455, 19.755], [10.397, 4.108, 20.015], [5.132, 9.495, 23.42], [8.642, 5.493, 21.836], [3.381, 0.29, 23.792], [8.628, 8.019, 22.034], [3.357, 2.667, 18.386], [8.478, 9.247, 18.22], [10.368, 6.657, 20.165], [6.878, 8.348, 23.848], [5.131, 2.773, 22.028], [6.883, 5.538, 23.791], [5.132, 4.245, 23.419], [1.645, 5.258, 19.687], [10.432, 9.385, 19.814], [10.384, 5.538, 23.795], [3.382, 5.54, 23.793], [3.382, 8.349, 23.846], [8.642, 0.242, 21.836], [1.634, 5.492, 21.836], [10.384, 0.287, 23.793], [10.461, 7.974, 18.365], [1.618, 3.808, 18.144], [8.632, 2.77, 22.033], [3.721, 7.559, 16.244], [8.704, 6.67, 18.152], [3.433, 6.648, 20.094], [1.631, 8.02, 22.035], [10.218, 1.588, 16.006], [3.446, 7.872, 18.401], [3.38, 6.91, 22.321], [6.879, 6.909, 22.322], [1.632, 9.495, 23.421], [5.264, 6.584, 18.164], [6.952, 4.134, 19.747], [3.368, 4.142, 19.939], [5.136, 0.246, 21.835], [10.383, 3.098, 23.843], [8.632, 9.494, 23.421], [6.88, 3.099, 23.844], [1.634, 2.77, 22.032], [1.634, 4.244, 23.42], [8.598, 0.098, 19.76], [3.384, 3.098, 23.845], [6.851, 9.382, 20.074], [5.135, 5.193, 19.665], [6.881, 1.66, 22.32], [7.159, 7.933, 16.417], [1.84, 9.22, 17.998], [8.635, 4.244, 23.42], [5.154, 0.009, 19.691], [6.842, 1.407, 20.15], [6.886, 2.662, 18.307], [10.383, 1.657, 22.319], [5.133, 5.495, 21.834], [3.391, 1.402, 20.054], [1.235, 0.186, 16.225], [8.405, 9.413, 16.291], [5.046, 3.797, 18.123], [8.345, 1.7, 14.733], [8.65, 1.524, 18.347], [4.811, 9.428, 11.984], [7.985, 5.209, 16.14], [9.342, 4.284, 14.702], [6.211, 5.668, 15.318], [1.604, 6.701, 18.228], [4.936, 0.968, 15.636], [8.854, 4.07, 18.008], [5.509, 7.257, 15.838], [6.184, 0.373, 13.75], [5.265, 1.308, 18.076], [9.028, 9.811, 14.46], [5.011, 2.809, 14.595], [7.206, 8.574, 12.595], [8.698, 8.34, 13.521], [3.308, 8.362, 14.597], [3.176, 1.756, 16.498], [10.374, 1.412, 20.224]]}, "structure_after_r2SCAN": {"cell_angstrom": [10.5, 10.5, 29.0], "elements": "O O O O O Si Si O Si Si Si Si O O O O O O Si O O O Si O Si Si O Si Si O O O O O O Si O O O O Si O O O O Si Si Si O O O Si Si Si O O O O O O O Si O O O Si O O Si Si O O Hf O O O Hf Hf O O O O Hf O O Hf O O Hf O Hf O O O Hf O O O O O Hf Hf O O O O O O O Hf O O O O O O O Hf Hf Hf Hf O O O O O Hf O O Hf Hf O O Hf Hf O O Hf Hf O Hf Hf O O Ce Ga O Ce O O Ce O O O Ce O Ga O O O O O Ga Ga O O", "tags": "0001110111010010110000111011001110100011000101001010110000100111100011111221121121211121112222111222211222222112111211222111222222121121121112211111111111111111111111", "positions_angstrom": [[0.65, 7.372, 8.605], [7.923, 1.244, 8.834], [8.606, 9.774, 5.821], [2.852, 3.256, 10.12], [3.398, 9.295, 9.822], [7.328, 7.265, 9.916], [7.054, 9.508, 6.263], [4.956, 4.886, 10.037], [8.24, 2.817, 9.186], [6.299, 4.626, 10.894], [3.577, 5.791, 7.196], [6.122, 9.448, 13.065], [9.646, 9.429, 8.128], [1.666, 3.479, 5.269], [8.847, 7.926, 10.121], [0.365, 2.667, 7.367], [9.71, 4.68, 11.92], [3.795, 4.996, 13.691], [6.63, 6.561, 6.999], [2.725, 1.775, 6.89], [2.504, 6.864, 6.596], [7.392, 6.573, 8.443], [2.48, 2.36, 11.432], [2.415, 0.755, 11.199], [4.653, 3.655, 13.322], [6.426, 0.661, 8.571], [5.549, 0.337, 9.876], [9.954, 3.097, 11.574], [10.016, 9.482, 6.56], [9.395, 3.806, 5.496], [9.644, 2.88, 9.994], [5.987, 8.212, 9.971], [5.545, 8.479, 14.278], [0.58, 0.2, 6.377], [5.58, 9.323, 18.017], [1.262, 1.297, 7.38], [8.175, 3.65, 7.809], [7.003, 2.709, 5.57], [7.12, 3.44, 10.174], [5.891, 4.114, 12.367], [0.353, 3.848, 6.22], [1.536, 0.612, 8.809], [5.041, 6.431, 7.287], [3.606, 2.657, 12.55], [3.737, 4.37, 6.45], [2.674, 5.899, 12.93], [5.783, 1.675, 5.879], [3.136, 2.977, 5.885], [9.042, 2.163, 12.525], [4.432, 2.27, 5.152], [1.007, 2.793, 11.92], [7.929, 3.869, 6.222], [3.344, 4.812, 10.038], [2.03, 10.191, 10.042], [6.676, 9.743, 7.836], [6.801, 7.912, 6.094], [5.627, 1.62, 7.513], [6.175, 0.134, 5.437], [2.761, 5.627, 11.319], [0.434, 5.36, 6.837], [0.163, 8.031, 6.144], [10.184, 8.474, 9.329], [0.71, 9.251, 10.36], [7.131, 6.027, 10.957], [2.849, 7.46, 13.272], [0.928, 6.899, 7.05], [2.892, 5.455, 8.627], [7.207, 5.324, 6.112], [4.944, 9.403, 10.38], [10.119, 5.314, 13.351], [1.211, 5.46, 13.46], [9.388, 6.74, 13.684], [10.786, 2.926, 18.509], [2.076, 0.495, 21.718], [10.82, 8.6, 23.729], [7.366, 6.876, 20.058], [7.312, 8.178, 18.472], [3.823, 1.912, 22.202], [3.361, 10.162, 14.922], [1.686, 1.433, 18.079], [7.324, 0.542, 23.673], [10.68, 9.025, 16.37], [10.821, 7.16, 22.205], [7.662, 0.499, 16.05], [7.614, 3.213, 16.2], [9.133, 5.554, 19.61], [5.572, 8.275, 21.915], [3.829, 9.588, 19.824], [2.09, 10.698, 19.634], [10.823, 4.36, 19.928], [5.572, 9.748, 23.304], [9.083, 5.746, 21.719], [3.822, 0.542, 23.675], [9.069, 8.272, 21.917], [3.83, 2.905, 18.272], [8.926, 9.434, 18.081], [10.795, 6.904, 20.048], [7.318, 8.601, 23.731], [5.572, 3.026, 21.912], [7.324, 5.791, 23.674], [5.572, 4.497, 23.302], [2.081, 5.476, 19.585], [10.847, 9.614, 19.7], [10.825, 5.791, 23.679], [3.822, 5.793, 23.676], [3.823, 8.602, 23.729], [9.083, 0.495, 21.719], [2.075, 5.745, 21.72], [10.824, 0.54, 23.676], [10.88, 8.179, 18.26], [2.046, 3.988, 18.072], [9.073, 3.023, 21.916], [4.066, 7.683, 16.207], [9.136, 6.859, 18.028], [3.896, 6.886, 19.969], [2.072, 8.273, 21.918], [10.573, 1.621, 15.616], [3.841, 8.105, 18.303], [3.821, 7.162, 22.204], [7.32, 7.162, 22.205], [2.073, 9.747, 23.304], [5.738, 6.782, 17.996], [7.38, 4.37, 19.668], [3.817, 4.381, 19.821], [5.577, 0.499, 21.718], [10.824, 3.35, 23.726], [9.073, 9.746, 23.304], [7.321, 3.352, 23.728], [2.075, 3.023, 21.915], [2.075, 4.496, 23.304], [9.038, 0.293, 19.635], [3.825, 3.351, 23.728], [7.285, 9.618, 19.93], [5.579, 5.434, 19.555], [7.322, 1.913, 22.203], [7.555, 8.049, 16.296], [2.239, 9.415, 17.906], [9.076, 4.497, 23.303], [5.578, 0.222, 19.581], [7.288, 1.642, 20.032], [7.337, 2.868, 18.254], [10.824, 1.91, 22.202], [5.574, 5.748, 21.718], [3.788, 1.645, 19.91], [1.646, 0.355, 16.1], [8.825, 9.498, 16.11], [5.506, 4.023, 18.02], [8.656, 1.797, 14.599], [9.106, 1.702, 18.215], [4.9, 9.464, 11.993], [8.306, 5.313, 16.028], [9.557, 4.329, 14.526], [6.52, 5.75, 15.255], [2.026, 6.897, 18.132], [5.311, 0.998, 15.608], [9.227, 4.24, 17.935], [5.862, 7.333, 15.86], [6.385, 0.41, 13.684], [5.696, 1.528, 17.984], [9.263, 9.822, 14.264], [5.266, 2.846, 14.562], [7.387, 8.708, 12.377], [8.868, 8.395, 13.295], [3.66, 8.409, 14.532], [3.556, 1.838, 16.477], [10.815, 1.649, 20.129]]}, "run_times": ["melt and quench of 2 cells with the learned potential PET-MAD, 64 runs (166 atoms): 2,570 to 5,156 s each on 4 vCPUs (AMD EPYC, Intel Xeon).", "r²SCAN relaxation, 128 runs (166 atoms): 388 to 4,850 s each on 16 vCPUs (AMD EPYC, Intel Xeon).", "HSE06 single point, 4 runs (166 atoms): 879 to 1,239 s each on 16 vCPUs (AMD EPYC, Intel Xeon)."]}